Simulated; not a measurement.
{"material": "amorphous SiO₂/largely crystalline HfO₂ with an oxide layer of 50% Gd and 50% Nb", "family": "dipole layers between amorphous silica and largely crystalline hafnia", "design": {"dopant": "Nb", "codopant": "Gd", "share": 50}, "added_cations_1e14_per_cm2": {"Gd": 3.63, "Nb": 3.63}, "method": "Learned potentials made this structure. NEP89 quenched the two films, and PET-MAD relaxed them, and then, with every mass set to 25 u, melted the middle of the stack at 5000 K, held it at 3200 K for 4.5 ps, cooled it to 1400 K in 9 ps and then to 100 K, and relaxed it. r²SCAN in VASP at 420 eV (PAW, Γ point, dipole correction) then relaxed it for up to 12 steps, towards 0.12 eV/Å. Atoms tagged 0 stayed where the potentials put them, and those tagged 2 moved as one body. A threshold shift is the vacuum step of a blank, which is the same stack with a layer of HfO₂, less this stack's. The learned potential is poor for open 4f shells, so it melted Y in place of Gd, and only the DFT relaxation tells the two apart. There Gd is trivalent, with its 4f electrons held in the core, so their levels are left out of the gap. Our DFT code has no PAW file of Eu, Gd or Yb with 4f in the core, so VASP calculated these cells. The undoped ones are our DFT code's.", "check_against_measurements": "This method missed its check: for six elements, differences between mean shifts were 0.32 V off, where 0.25 was allowed and predicting no change gives 0.44. That supports a large change's direction, and not its size. The other quantities are unchecked. Measured with Gd alone, in other stacks: about −0.35 V from a cap of unknown dose, though +0.11 V without the gate's silicon overlayer (Caraveo-Frescas et al., Applied Physics Letters, 2012). No measured shift was compared for Nb.", "limits": "There is no silicon channel, gate metal or fixed charge, and the layer was put at the interface by hand. The potentials have no explicit long-range electrostatics. PET-MAD's energies favour large dipoles more than r²SCAN's do, so it probably exaggerates differences between layers. The slab's free faces can set its gap. The melt's height is fixed by an assumed volume for each oxide, which the added thickness mostly repeats.", "note": "This is one small glass. Its step scatters from glass to glass by 0.6 to 1.2 V, depending on the layer, so only the mean of many is a prediction. A state's shares are of its weight inside VASP's PAW spheres, and another division would give other shares.", "zero_of_the_shifts": "The blank only adds HfO₂ to HfO₂, which should shift nothing, yet its vacuum step lies 0.26 ± 0.05 V from that of the stack with no layer, for an unknown cause. So the zero of these shifts is unsure by about that much, and those from the blank were mostly more negative than the measured ones. This layer's mean shift is negative from the blank and positive from the stack with no layer, so the calculation doesn't show which way it moves a threshold.", "threshold_shift_of_all_cells_V": {"mean": -0.213, "standard_error": 0.074, "cells": 127, "mean_from_the_stack_with_no_layer": 0.05}, "r2SCAN": {"vacuum_step_hafnia_less_silica_eV": -0.915, "slab_gap_eV": 3.312, "highest_filled_state_shares": {"O": 0.97, "Si": 0.01, "Hf": 0.0, "Gd": 0.02, "Nb": 0.0}, "lowest_empty_state_shares": {"O": 0.16, "Si": 0.0, "Hf": 0.07, "Gd": 0.01, "Nb": 0.76}, "threshold_shift_V": -0.481, "largest_force_left_eV_per_angstrom": 0.177, "dopants": {"Gd": {"effective_coordination_number": 5.16, "oxygen_bond_angstrom": 2.302, "share_of_its_oxygens_on_Si": 0.32, "share_of_its_oxygens_on_Hf": 0.53}, "Nb": {"effective_coordination_number": 4.7, "oxygen_bond_angstrom": 1.948, "share_of_its_oxygens_on_Si": 0.11, "share_of_its_oxygens_on_Hf": 0.68}}, "Si_O_Si_bridges": 45, "oxygens_on_one_Si": 6, "O_O_bonds": 0}, "structure_from_the_learned_potentials": {"cell_angstrom": [10.5, 10.5, 30.0], "elements": "O O Si O Si O O O O O Si Si O O O O O O O Si O O Si O O O O O Si O O O O Si O Si O Si O O Si O O O Si O O O Si O Si Si Si Si Si O O O O O O O O O Si Si Si Si O Si O Si O O O Hf O O O O O O O Hf Hf O O O O O Hf Hf O O O O O O Hf Hf O O Hf O Hf O O Hf Hf O Hf Hf O O Hf O Hf O O Hf O O O O O O Hf O Hf O O Hf O O O Hf O Hf Hf O O Hf Hf O Gd O Nb O Gd Nb O O O O O O O O O O O O Nb Gd Gd O Nb O", "tags": "111011001000011111000100110010101011101010011011010000000011000001111111212212121112222111212211112111111221122112221222212122221122111211222112111111111111111111111111", "positions_angstrom": [[2.117, 3.756, 12.006], [10.389, 4.737, 9.918], [2.419, 0.356, 9.628], [2.556, 7.418, 8.914], [2.47, 2.174, 12.065], [2.383, 0.227, 18.722], [2.048, 0.667, 8.087], [3.734, 3.728, 6.153], [1.349, 9.665, 10.004], [0.396, 8.59, 7.869], [4.088, 7.032, 8.563], [5.14, 9.681, 7.034], [4.251, 5.845, 7.476], [1.598, 1.295, 13.061], [7.412, 9.016, 15.408], [8.368, 4.171, 12.864], [0.223, 7.333, 10.123], [0.211, 6.015, 12.458], [7.866, 5.01, 7.764], [4.957, 4.532, 6.838], [5.914, 10.472, 8.236], [8.163, 0.031, 9.654], [1.022, 4.642, 8.727], [4.654, 8.32, 7.773], [6.208, 1.738, 10.502], [6.142, 8.938, 10.298], [7.579, 8.41, 8.065], [7.849, 2.363, 8.503], [8.25, 2.56, 12.804], [9.134, 9.117, 5.992], [9.142, 1.64, 13.76], [1.551, 3.405, 7.815], [6.89, 4.434, 10.071], [1.189, 8.236, 9.217], [5.51, 10.477, 12.251], [10.164, 6.04, 10.958], [3.954, 8.488, 11.934], [7.139, 3.821, 8.583], [4.432, 4.43, 11.071], [9.204, 5.132, 5.621], [2.877, 4.868, 11.11], [6.347, 9.361, 5.959], [3.873, 10.435, 6.361], [2.388, 4.895, 9.57], [4.867, 9.516, 11.128], [7.524, 7.031, 5.878], [6.305, 5.83, 12.15], [2.001, 1.601, 10.556], [2.306, 0.413, 6.503], [3.88, 10.31, 10.056], [7.704, 5.474, 6.216], [7.001, 9.549, 9.059], [0.225, 5.644, 6.009], [2.143, 3.384, 6.273], [7.676, 8.526, 6.439], [5.615, 3.677, 8.054], [6.231, 4.824, 5.809], [2.024, 1.841, 5.77], [5.062, 6.553, 9.786], [8.709, 1.998, 11.241], [0.423, 7.21, 5.553], [0.58, 5.734, 7.602], [1.295, 9.807, 5.837], [1.266, 4.502, 5.444], [0.193, 8.676, 6.277], [5.7, 5.358, 10.724], [7.873, 5.708, 12.58], [7.739, 1.579, 9.975], [8.574, 6.277, 11.215], [5.58, 1.574, 12.022], [4.074, 2.067, 12.226], [2.621, 7.738, 12.459], [9.203, 6.882, 22.721], [2.017, 5.56, 18.883], [7.454, 9.635, 24.495], [5.706, 8.346, 24.115], [3.158, 9.277, 16.039], [2.208, 4.362, 22.532], [7.072, 2.229, 16.934], [3.958, 1.952, 24.554], [5.587, 0.181, 18.917], [5.523, 2.641, 18.86], [9.45, 5.433, 18.969], [9.21, 3.103, 24.119], [0.455, 0.518, 23.021], [5.712, 4.354, 22.535], [0.459, 1.952, 24.548], [0.131, 8.886, 15.895], [0.441, 0.308, 20.837], [6.147, 7.708, 19.53], [9.204, 8.347, 24.114], [9.309, 9.676, 20.378], [3.951, 9.636, 24.489], [7.455, 7.194, 24.542], [3.917, 2.965, 20.737], [7.456, 2.831, 20.487], [4.053, 5.526, 20.803], [7.463, 5.474, 20.849], [7.455, 5.763, 23.015], [7.363, 1.492, 18.863], [4.437, 4.798, 18.266], [0.554, 8.258, 20.833], [5.576, 9.389, 20.441], [3.901, 0.285, 20.93], [2.091, 9.5, 20.408], [3.953, 7.196, 24.541], [3.956, 4.391, 24.487], [2.286, 4.209, 20.434], [1.517, 9.653, 17.065], [0.451, 9.637, 24.486], [3.954, 5.765, 23.015], [7.674, 6.549, 18.884], [5.271, 7.413, 14.327], [7.46, 1.95, 24.556], [3.956, 0.518, 23.027], [0.457, 4.393, 24.483], [2.779, 4.356, 17.139], [5.709, 9.605, 22.537], [2.206, 6.884, 22.717], [5.71, 3.1, 24.122], [2.208, 1.632, 22.733], [7.425, 10.459, 20.865], [5.705, 6.878, 22.725], [0.534, 5.496, 20.972], [2.203, 9.608, 22.531], [9.208, 4.357, 22.532], [2.208, 3.104, 24.117], [5.709, 1.629, 22.74], [3.939, 1.498, 19.319], [8.819, 0.121, 18.678], [9.206, 1.633, 22.735], [7.457, 0.515, 23.028], [0.525, 3.089, 20.146], [4.18, 3.273, 16.263], [3.766, 8.372, 20.334], [2.204, 8.348, 24.111], [9.091, 7.937, 19.371], [5.69, 4.163, 20.305], [0.455, 5.767, 23.01], [7.46, 4.391, 24.49], [9.2, 9.608, 22.535], [9.142, 4.022, 20.38], [0.382, 6.818, 19.451], [0.456, 7.197, 24.537], [0.102, 0.114, 12.128], [2.461, 2.862, 18.62], [3.852, 7.598, 15.503], [6.401, 5.041, 15.767], [9.072, 10.483, 15.338], [5.923, 3.786, 16.967], [2.703, 6.362, 11.635], [5.245, 7.448, 16.855], [0.786, 3.703, 16.934], [2.896, 6.248, 16.441], [6.802, 4.749, 18.526], [9.159, 2.757, 18.58], [0.396, 0.909, 16.949], [6.652, 2.248, 13.011], [7.974, 6.88, 16.952], [1.65, 8.245, 18.51], [9.521, 9.471, 13.5], [8.145, 6.629, 13.928], [0.442, 2.397, 18.152], [4.003, 6.884, 18.778], [0.002, 7.608, 13.936], [1.31, 8.686, 12.406], [6.925, 7.269, 15.464], [2.521, 7.318, 14.035]]}, "structure_after_r2SCAN": {"cell_angstrom": [10.5, 10.5, 30.0], "elements": "O O Si O Si O O O O O Si Si O O O O O O O Si O O Si O O O O O Si O O O O Si O Si O Si O O Si O O O Si O O O Si O Si Si Si Si Si O O O O O O O O O Si Si Si Si O Si O Si O O O Hf O O O O O O O Hf Hf O O O O O Hf Hf O O O O O O Hf Hf O O Hf O Hf O O Hf Hf O Hf Hf O O Hf O Hf O O Hf O O O O O O Hf O Hf O O Hf O O O Hf O Hf Hf O O Hf Hf O Gd O Nb O Gd Nb O O O O O O O O O O O O Nb Gd Gd O Nb O", "tags": "111011001000011111000100110010101011101010011011010000000011000001111111212212121112222111212211112111111221122112221222212122221122111211222112111111111111111111111111", "positions_angstrom": [[2.166, 3.742, 12.014], [10.383, 4.703, 9.901], [2.433, 0.347, 9.63], [2.556, 7.418, 8.914], [2.533, 2.163, 12.071], [2.971, -0.056, 18.6], [2.048, 0.667, 8.087], [3.734, 3.728, 6.153], [1.364, 9.66, 10.01], [0.396, 8.59, 7.869], [4.088, 7.032, 8.563], [5.14, 9.681, 7.034], [4.251, 5.845, 7.476], [1.688, 1.278, 13.078], [7.758, 8.955, 15.586], [8.424, 4.152, 12.824], [0.237, 7.311, 10.102], [0.291, 5.967, 12.413], [7.866, 5.01, 7.764], [4.957, 4.532, 6.838], [5.914, 10.472, 8.236], [8.17, 0.028, 9.634], [1.022, 4.642, 8.727], [4.654, 8.32, 7.773], [6.244, 1.728, 10.511], [6.161, 8.931, 10.297], [7.579, 8.41, 8.065], [7.849, 2.363, 8.503], [8.328, 2.54, 12.793], [9.134, 9.117, 5.992], [9.256, 1.629, 13.723], [1.551, 3.405, 7.815], [6.913, 4.436, 10.065], [1.189, 8.236, 9.217], [5.54, 10.468, 12.253], [10.198, 6.016, 10.939], [4.003, 8.473, 11.936], [7.139, 3.821, 8.583], [4.462, 4.408, 11.026], [9.204, 5.132, 5.621], [2.908, 4.844, 11.096], [6.347, 9.361, 5.959], [3.873, 10.435, 6.361], [2.382, 4.892, 9.571], [4.891, 9.515, 11.125], [7.524, 7.031, 5.878], [6.351, 5.806, 12.136], [2.062, 1.601, 10.562], [2.306, 0.413, 6.503], [3.895, 10.29, 10.05], [7.704, 5.474, 6.216], [7.001, 9.549, 9.059], [0.225, 5.644, 6.009], [2.143, 3.384, 6.273], [7.676, 8.526, 6.439], [5.615, 3.677, 8.054], [6.231, 4.824, 5.809], [2.024, 1.841, 5.77], [5.078, 6.554, 9.778], [8.751, 1.985, 11.222], [0.423, 7.21, 5.553], [0.58, 5.734, 7.602], [1.295, 9.807, 5.837], [1.266, 4.502, 5.444], [0.193, 8.676, 6.277], [5.722, 5.357, 10.713], [7.928, 5.686, 12.542], [7.768, 1.575, 9.967], [8.612, 6.264, 11.179], [5.636, 1.565, 12.036], [4.138, 2.078, 12.235], [2.672, 7.706, 12.43], [9.844, 6.516, 22.55], [2.64, 5.24, 18.734], [8.094, 9.269, 24.324], [6.347, 7.98, 23.944], [3.549, 9.125, 15.879], [2.849, 3.997, 22.361], [7.76, 1.81, 16.785], [4.598, 1.586, 24.383], [6.208, -0.133, 18.781], [6.157, 2.314, 18.695], [10.078, 5.129, 18.821], [9.85, 2.738, 23.949], [1.096, 0.153, 22.85], [6.352, 3.988, 22.364], [1.1, 1.587, 24.378], [0.473, 8.704, 15.978], [1.064, -0.033, 20.677], [6.782, 7.398, 19.375], [9.845, 7.981, 23.943], [9.94, 9.349, 20.215], [4.592, 9.271, 24.318], [8.095, 6.829, 24.371], [4.551, 2.637, 20.556], [8.055, 2.518, 20.366], [4.68, 5.176, 20.639], [8.109, 5.146, 20.695], [8.096, 5.398, 22.844], [7.97, 1.162, 18.772], [5.064, 4.48, 18.052], [1.191, 7.936, 20.68], [6.201, 9.063, 20.283], [4.536, -0.029, 20.767], [2.72, 9.179, 20.256], [4.593, 6.831, 24.37], [4.596, 4.026, 24.316], [2.925, 3.896, 20.276], [1.973, 9.413, 16.986], [1.092, 9.272, 24.315], [4.594, 5.4, 22.844], [8.306, 6.23, 18.755], [5.628, 7.329, 14.196], [8.1, 1.584, 24.385], [4.597, 0.153, 22.856], [1.098, 4.027, 24.312], [3.424, 4.035, 16.954], [6.35, 9.239, 22.366], [2.847, 6.519, 22.546], [6.35, 2.735, 23.951], [2.849, 1.267, 22.562], [8.064, 10.145, 20.689], [6.346, 6.513, 22.554], [1.175, 5.18, 20.812], [2.844, 9.243, 22.36], [9.848, 3.992, 22.361], [2.849, 2.738, 23.946], [6.349, 1.264, 22.569], [4.557, 1.174, 19.162], [9.434, -0.202, 18.494], [9.847, 1.267, 22.565], [8.098, 0.15, 22.857], [1.145, 2.803, 20.012], [4.789, 2.904, 16.078], [4.402, 8.073, 20.207], [2.845, 7.983, 23.94], [9.72, 7.614, 19.239], [6.32, 3.822, 20.151], [1.095, 5.402, 22.839], [8.101, 4.025, 24.319], [9.84, 9.242, 22.364], [9.744, 3.714, 20.227], [1.014, 6.5, 19.311], [1.097, 6.831, 24.366], [0.109, 0.132, 12.198], [3.101, 2.583, 18.466], [4.166, 7.412, 15.297], [6.908, 4.796, 15.66], [9.346, 10.53, 15.566], [6.536, 3.445, 16.804], [2.781, 6.346, 11.598], [5.643, 7.311, 16.74], [1.409, 3.507, 16.781], [3.454, 5.901, 16.244], [7.424, 4.434, 18.403], [9.728, 2.47, 18.477], [0.972, 0.712, 16.814], [6.733, 2.215, 13.012], [8.491, 6.62, 16.828], [2.27, 7.945, 18.373], [9.694, 9.478, 13.688], [8.305, 6.615, 13.848], [1.055, 2.191, 18.018], [4.563, 6.589, 18.622], [0.091, 7.532, 14.015], [1.36, 8.634, 12.421], [7.254, 7.203, 15.525], [2.68, 7.232, 14.0]]}, "run_times": ["melt and quench of 2 cells with the learned potential PET-MAD, 64 runs (168 atoms): 2,176 to 6,065 s each on 4 vCPUs (AMD EPYC, Intel Xeon).", "r²SCAN relaxation in VASP, 128 runs (168 atoms): 936 to 8,833 s each on 16 vCPUs (AMD EPYC, Intel Xeon).", "HSE06 single point in VASP, 4 runs (168 atoms): 1,689 to 2,091 s each on 16 vCPUs (AMD EPYC)."]}